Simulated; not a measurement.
{"title": "Dissociative adsorption, on bare rutile TiO₂(110): SiH₃(NiPr₂) dissociates at its bond to NiPr₂", "sort": "dissociative adsorption", "process": "Steps of this sort occur in chemical vapour and atomic layer deposition. These molecules and this surface are one of many combinations that were calculated for comparison, and need not be a working process.", "equation": "SiH₃(NiPr₂) → SiH₃* + NiPr₂*", "notation": "A star marks what is bound to the surface. NiPr₂ is diisopropylamido.", "surface": "bare rutile TiO₂(110)", "molecules": ["SiH₃(NiPr₂), (diisopropylamino)silane (DIPAS)"], "series": [{"series": "on several surfaces: SiH₃(NiPr₂) dissociates at its bond to NiPr₂", "what_changes": "the surface", "here": "bare rutile TiO₂(110)"}], "method": {"slab": "The slab was cut from the bulk crystal, with 3 trilayers, of which the lowest is held. Its back has split water, which stands in for the crystal below. The cell has r²SCAN+rVV10's own lattice constants. Binding on this face swings with the number of layers. On the bare slab, split water is bound about 0.1 eV (8%) more strongly than the mean for six and seven layers, and NH₃ within 2% of it. The slab's highest filled level lies in its lower half, about 0.3 eV inside the upper half's gap. For this record DFT relaxed all but the 54 held atoms of the slab's 126 (Ti₃₆H₁₂O₇₈), in a periodic cell of 10.97 by 10.97 Å at 72° (1.15 nm²) that is 27.5 Å high.", "dft": "Plane-wave PAW DFT in our DFT code, with a cutoff of 540 eV (around which the plane waves fade out), a 2×2 mesh of k-points shifted from Γ by 0.5 and 0.5 of a step, Gaussian smearing of 0.01 eV and a dipole correction. Each gas is one molecule in a box, at the same cutoff. Structures were converged on r²SCAN+rVV10's own forces, to 0.03 eV/Å unless a doubt says otherwise, by our optimiser, in which a learned potential only chooses the next point. Each energy is then a single point with a search for lower electronic states, magnetic ones included. The values in HSE06-D3(BJ), rev-vdW-DF2 and RPBE are such single points on r²SCAN+rVV10's structures, and not those methods' own minima or saddles. RPBE has no dispersion term, so can put a state that dispersion binds, as it does a large adsorbed molecule, far too high. The values on a finer k-mesh are single points on the same structures. VASP 6.6.1 repeated r²SCAN+rVV10's single points, with its own PAW datasets and a cutoff of 600 eV.", "search": "Paths were searched with the potential PET-MAD (PET-MAD-S 1.6, learned from r²SCAN without spin), with D3(BJ) added. From 2 choices of reacting atoms it relaxed 224 poses with the bonds half made, tried to climb from 38 of them to saddles, and drove the bonds from 20 other starts, and found 13 paths, repeats included. The choices were of these sorts: with the molecule's Si brought to an O atom bonded to two Ti, and its N to a Ti atom bonded to five O; with the molecule's Si brought to an O atom bonded to three Ti, and its N to a Ti atom bonded to five O, across the bond between those. A second learned potential made 185 further searches for saddles and relaxed 200 poses of the adsorbed gas. The path that is given began as the second potential's proposal. 5 of the lowest paths were then tried in DFT. The record gives one that runs downhill from the gas if there is one, and otherwise the lowest, preferring those without side reactions. Each saddle has a negative curvature in DFT, and was followed down on both sides. A lower path, or another reaction altogether, may exist. Any barrier between the gas and the path's start wasn't searched for in DFT.", "zero_point_terms": "They are harmonic, from the vibrations of 18 atoms at and around the reacting bonds, with all the others held. Each is for r²SCAN+rVV10's own states, and needn't suit a method whose value is between others. None is given for a value whose free molecule isn't wholly among those atoms.", "warnings": "The optimiser's points go through the program's interface for dynamics, which can warn of a trajectory's energy whenever the search jumps to an unrelated structure. A real change of electronic state at a given structure shows against its single point, and is then listed as a doubt."}, "known_errors": ["This sort of step missed our check against measurements. Against 2 measured activation energies of water's and methanol's sticking on Si(001), with zero-point terms added, r²SCAN+rVV10 was off by 0.45 eV on average (123% of their mean size), and too low in each. On the same structures the error was 0.27 eV (74%) in HSE06-D3(BJ), 0.33 eV (92%) in rev-vdW-DF2, 0.15 eV (40%) in RPBE. An apparent activation energy of sticking is only a rough measure of the saddle's energy from the gas. No precursor was checked.", "In 97 random steps of this kind, searched with one potential, a second search with twice the tries found a path more than 0.1 eV lower, or one with no barrier, in 16, where barriers averaged 0.9 eV. Three slower ones hadn't ended, and neither search can find a mechanism that wasn't among its routes.", "On our structures, mostly of non-metals, VASP's single points repeated 133 of r²SCAN+rVV10's barriers to 0.008 eV on average (1% of their mean size), and 159 reaction energies to 0.012 eV (1%). A finer k-mesh moved such values by under 0.01 eV on average (under 1%), and by 0.17 eV at most.", "Energies are electronic ones, extrapolated to no smearing, with no zero-point, thermal or entropy terms and no spin–orbit coupling. They hold for this slab and coverage, and the slab's size wasn't varied for this case."], "reacting_bonds": {"site_and_mechanism": "with the molecule's Si brought to an O atom bonded to two Ti, and its N to a Ti atom bonded to five O", "bonds_to_form": ["Si127–O121", "N134–Ti100"], "bonds_to_break": ["Si127–N134"]}, "outcome": "One saddle was found on the path.", "values": [{"quantity": "barrier", "definition": "The energy of the saddle less that of the adsorbed complex. The path itself starts 0.34 eV above the latter, and no barrier between those two was calculated.", "eV": {"r²SCAN+rVV10": 0.92, "HSE06-D3(BJ)": 0.99, "rev-vdW-DF2": 1.02, "RPBE": 1.95, "r²SCAN+rVV10 on a finer k-mesh": 0.92, "r²SCAN+rVV10 in VASP": 0.93}, "agreement": "The slab's 3 methods with dispersion span 0.10 eV, or 11% of r²SCAN+rVV10's value.", "zero_point_term_to_add_eV": {"r²SCAN+rVV10": -0.03}}, {"quantity": "saddle's energy from the gas", "definition": "The energy of the saddle less that of the reactants apart. It's negative where the saddle lies below the gas's level.", "eV": {"r²SCAN+rVV10": -0.11, "HSE06-D3(BJ)": -0.24, "rev-vdW-DF2": 0.13, "RPBE": 2.25, "r²SCAN+rVV10 on a finer k-mesh": -0.11, "r²SCAN+rVV10 in VASP": -0.1}, "agreement": "The slab's 3 methods with dispersion disagree on the sign, and span 0.37 eV, or 336% of r²SCAN+rVV10's value. RPBE, without dispersion, has the opposite sign to r²SCAN+rVV10."}, {"quantity": "reverse barrier", "definition": "The energy of the saddle less that of the path's end.", "eV": {"r²SCAN+rVV10": 1.57, "HSE06-D3(BJ)": 1.63, "rev-vdW-DF2": 1.54, "RPBE": 1.78, "r²SCAN+rVV10 on a finer k-mesh": 1.57, "r²SCAN+rVV10 in VASP": 1.58}, "agreement": "The slab's 3 methods with dispersion span 0.09 eV, or 6% of r²SCAN+rVV10's value.", "zero_point_term_to_add_eV": {"r²SCAN+rVV10": -0.01}}, {"quantity": "largest rise", "definition": "Each method's own largest rise from one state to a later one, between the reactants and the products, among the states that it calculated. In r²SCAN+rVV10 it's from the adsorbed complex to the saddle.", "eV": {"r²SCAN+rVV10": 0.92, "HSE06-D3(BJ)": 0.99, "rev-vdW-DF2": 1.02, "RPBE": 2.25, "r²SCAN+rVV10 on a finer k-mesh": 0.92, "r²SCAN+rVV10 in VASP": 0.93}, "agreement": "The slab's 3 methods with dispersion span 0.10 eV, or 11% of r²SCAN+rVV10's value.", "zero_point_term_to_add_eV": {"r²SCAN+rVV10": -0.03}}, {"quantity": "adsorption energy", "definition": "The energy of the adsorbed complex less that of the reactants apart. It's negative where the gas binds, before it reacts. Only places near the reacting sites were searched.", "eV": {"r²SCAN+rVV10": -1.03, "HSE06-D3(BJ)": -1.23, "rev-vdW-DF2": -0.88, "RPBE": 0.31, "r²SCAN+rVV10 on a finer k-mesh": -1.03, "r²SCAN+rVV10 in VASP": -1.04}, "agreement": "The slab's 3 methods with dispersion agree on the sign, and span 0.35 eV, or 34% of r²SCAN+rVV10's value. RPBE, without dispersion, has the opposite sign to r²SCAN+rVV10."}, {"quantity": "reaction energy", "definition": "The energy of the path's end less that of the reactants apart. It's negative where the step releases energy. The product is the minimum in which this path ends, and may not be the lowest.", "eV": {"r²SCAN+rVV10": -1.68, "HSE06-D3(BJ)": -1.87, "rev-vdW-DF2": -1.4, "RPBE": 0.47, "r²SCAN+rVV10 on a finer k-mesh": -1.68, "r²SCAN+rVV10 in VASP": -1.69}, "agreement": "The slab's 3 methods with dispersion agree on the sign, and span 0.47 eV, or 28% of r²SCAN+rVV10's value. RPBE, without dispersion, has the opposite sign to r²SCAN+rVV10."}, {"quantity": "reaction energy to the lowest product found", "definition": "The same equation's energy, to the lowest product of a separate search over sites and conformers, which a learned potential proposed and DFT relaxed. No path to that product was calculated. This case's series take this value. Its route or site, before it relaxed: with the molecule's Si brought to an O atom bonded to two Ti, and its N to a Ti atom bonded to five O. In it Ti100 is bonded to N134, O115, O112, O111 and O120; O121 is bonded to Si127, Ti108 and Ti103; Si127 is bonded to H129, H128, H130 and O121; N134 is bonded to C135, C132 and Ti100.", "eV": {"r²SCAN+rVV10": -1.87, "HSE06-D3(BJ)": -2.08, "rev-vdW-DF2": -1.59, "RPBE": 0.26, "r²SCAN+rVV10 on a finer k-mesh": -1.87, "r²SCAN+rVV10 in VASP": -1.87}, "agreement": "The slab's 3 methods with dispersion agree on the sign, and span 0.49 eV, or 26% of r²SCAN+rVV10's value. RPBE, without dispersion, has the opposite sign to r²SCAN+rVV10."}], "rate_constants": {"about": "log₁₀ of rates in s⁻¹ over one saddle at one site, by harmonic transition-state theory. Each takes its method's energies, and r²SCAN+rVV10's quantum vibrations of the atoms that the zero-point terms cover, with those under 50 cm⁻¹ raised to that. The spread is that of the methods with dispersion. It isn't the whole error, since tunnelling, other paths, anharmonic motion and the other atoms' entropy are left out. None is given where a barrier is too low for the theory, or from a molecule that the method binds by under 3kT. They haven't been checked against measurements, and aren't rates of growth or etching.", "tables": [{"of": "From the adsorbed complex over the saddle. The molecule can desorb instead, so this doesn't rank gases by how readily they react.", "rates": [{"celsius": 100, "log10_per_second": {"r²SCAN+rVV10": 0.5, "HSE06-D3(BJ)": -0.5, "rev-vdW-DF2": -0.8, "RPBE": null}, "spread_in_decades": 1.3}, {"celsius": 200, "log10_per_second": {"r²SCAN+rVV10": 3.1, "HSE06-D3(BJ)": 2.3, "rev-vdW-DF2": 2.0, "RPBE": null}, "spread_in_decades": 1.1}, {"celsius": 300, "log10_per_second": {"r²SCAN+rVV10": 4.8, "HSE06-D3(BJ)": 4.1, "rev-vdW-DF2": 3.9, "RPBE": null}, "spread_in_decades": 0.9}, {"celsius": 400, "log10_per_second": {"r²SCAN+rVV10": 5.9, "HSE06-D3(BJ)": 5.4, "rev-vdW-DF2": 5.2, "RPBE": null}, "spread_in_decades": 0.7}]}, {"of": "Backwards from the path's end over the saddle.", "rates": [{"celsius": 100, "log10_per_second": {"r²SCAN+rVV10": -9.0, "HSE06-D3(BJ)": -9.8, "rev-vdW-DF2": -8.5, "RPBE": -11.9}, "spread_in_decades": 1.3}, {"celsius": 200, "log10_per_second": {"r²SCAN+rVV10": -4.5, "HSE06-D3(BJ)": -5.1, "rev-vdW-DF2": -4.2, "RPBE": -6.8}, "spread_in_decades": 0.9}, {"celsius": 300, "log10_per_second": {"r²SCAN+rVV10": -1.6, "HSE06-D3(BJ)": -2.1, "rev-vdW-DF2": -1.3, "RPBE": -3.5}, "spread_in_decades": 0.8}, {"celsius": 400, "log10_per_second": {"r²SCAN+rVV10": 0.5, "HSE06-D3(BJ)": 0.0, "rev-vdW-DF2": 0.7, "RPBE": -1.1}, "spread_in_decades": 0.7}]}]}, "states": {"about": "All of these are r²SCAN+rVV10's, unless a key names another method. An atom's number is its place in the cell, and a bonded neighbour is any atom within about 1.3 times the sum of the covalent radii, which at a saddle can be a mere contact. Energies count from the surface before the step, with any arriving gas far away. An imaginary wavenumber is from DFT's curvature along a direction that the optimiser's model gave, so its size is a lower limit. Stiff vibrations are the harmonic ones above 1300 cm⁻¹, of the atoms around the reacting bonds alone. A slab's gap and edges are those of the whole thin slab at its k-points, surface states and underside included, so they aren't the material's own. Those points omit Γ, so they can overstate even the slab's gap, and serve only to compare states. Where a molecule has no bound empty level, its LUMO is a state of its box. The dipole is the whole cell's, and is positive where its positive end is on top.", "in_order": [{"state": "the surface before the step", "is": "a minimum", "bonded_neighbours_Å": {"Ti100": "O88 1.80, O112 1.94, O115 1.94, O111 1.94, O120 1.94", "O121": "Ti108 1.82, Ti103 1.82"}, "bader_charges_e": {"Ti100": 2.33, "O121": -1.04}, "gap_eV": {"r²SCAN+rVV10": 2.38, "HSE06-D3(BJ)": 3.51}, "band_edges_from_the_vacuum_eV": {"r²SCAN+rVV10": {"highest_filled": -7.6, "lowest_empty": -5.22}, "HSE06-D3(BJ)": {"highest_filled": -8.33, "lowest_empty": -4.82}}, "dipole_e_Å": -0.52}, {"state": "the arriving gas", "is": "a molecule of SiC₆H₁₇N", "lengths_Å": {"Si127–N134": 1.72}, "stiff_vibrations_per_cm": [1375, 1408, 2146, 2210, 2216, 3000, 3030], "bonded_neighbours_Å": {"Si127": "H129 1.48, H130 1.48, H128 1.49, N134 1.72", "N134": "C132 1.47, C135 1.47, Si127 1.72"}, "bader_charges_e": {"Si127": 2.9, "N134": -1.54}, "homo_lumo_gap_eV": {"r²SCAN+rVV10": 4.97, "HSE06-D3(BJ)": 5.33}}, {"state": "the adsorbed complex", "is": "a minimum off the path, the lowest that was found with the gas whole, which may lie at another site", "energy_eV": -1.03, "lengths_Å": {"Si127–N134": 1.7, "H129–Ti99": 2.03, "H147–Ti98": 2.48}, "stiff_vibrations_per_cm": [1374, 1424, 2126, 2246, 2261, 2989, 3029], "bonded_neighbours_Å": {"Ti98": "O86 1.80, O110 1.93, O119 1.94, O109 1.94, O118 1.95", "Ti99": "O87 1.85, O119 1.94, O110 1.94, O111 1.95, O120 1.95, H129 2.03", "Si127": "H128 1.48, H130 1.48, H129 1.52, N134 1.70", "H129": "Si127 1.52, Ti99 2.03", "N134": "C135 1.47, C132 1.47, Si127 1.70", "H147": "C136 1.10"}, "bader_charges_e": {"Ti98": 2.32, "Ti99": 2.32, "Si127": 2.9, "H129": -0.71, "N134": -1.55, "H147": -0.05, "sum over the atoms from the gas": 0.11}, "gap_eV": {"r²SCAN+rVV10": 1.13, "HSE06-D3(BJ)": 2.12}, "dipole_e_Å": 0.02, "other_bonds_since_the_reactants": "Ti99–H129 formed"}, {"state": "the path's start", "is": "a minimum", "energy_eV": -0.69, "lengths_Å": {"Si127–O121": 3.14, "N134–Ti100": 3.57, "Si127–N134": 1.76}}, {"state": "the saddle", "is": "a saddle", "energy_eV": -0.11, "lengths_Å": {"Si127–O121": 1.82, "N134–Ti100": 2.14, "Si127–N134": 2.15}, "angles_deg": {"N134–Si127–O121": 89, "Si127–N134–Ti100": 112}, "imaginary_wavenumber_per_cm": 221, "bonded_neighbours_Å": {"Ti100": "O115 1.89, O120 1.90, O112 1.98, O111 2.00, O88 2.44, N134 2.14", "O121": "Si127 1.82, Ti108 1.95, Ti103 1.98", "Si127": "H130 1.48, H129 1.50, H128 1.51, O121 1.82, N134 2.15", "N134": "C135 1.53, C132 1.54, Ti100 2.14, Si127 2.15"}, "bader_charges_e": {"Ti100": 2.31, "O121": -1.38, "Si127": 2.89, "N134": -1.25, "sum over the atoms from the gas": 0.33}, "gap_eV": {"r²SCAN+rVV10": 1.62, "HSE06-D3(BJ)": 2.54}, "dipole_e_Å": -0.07, "other_bonds_since_the_reactants": "O88–Ti100 parted"}, {"state": "the path's end", "is": "a minimum", "energy_eV": -1.68, "lengths_Å": {"Si127–O121": 1.64, "N134–Ti100": 1.91, "Si127–N134": 4.21}, "stiff_vibrations_per_cm": [1334, 1381, 2131, 2226, 2240, 2994, 3028], "bonded_neighbours_Å": {"Ti100": "N134 1.91, O111 1.96, O112 1.96, O120 1.98, O115 1.99", "O121": "Si127 1.64, Ti108 2.05, Ti103 2.06", "Si127": "H130 1.48, H128 1.48, H129 1.50, O121 1.64", "N134": "C135 1.50, C132 1.50, Ti100 1.91"}, "bader_charges_e": {"Ti100": 2.27, "O121": -1.5, "Si127": 2.94, "N134": -1.1, "sum over the atoms from the gas": 0.55}, "gap_eV": {"r²SCAN+rVV10": 1.54, "HSE06-D3(BJ)": 2.53}, "dipole_e_Å": 0.17, "other_bonds_since_the_reactants": "O88–Ti100 parted"}]}, "structures": {"about": "Positions in Å of the reacting groups and the atoms that hold them, with the vacuum along +z. The slab is periodic in its plane, so two bonded atoms may be printed a cell apart. The minima and saddles are r²SCAN+rVV10's.", "the path's start": "O88 7.16 5.23 12.86; Ti100 7.17 5.21 14.68; Ti103 10.28 3.46 15.00; Ti108 7.89 1.72 14.99; O111 5.26 5.33 14.96; O112 7.63 7.08 14.94; O115 9.08 5.10 14.93; O120 6.70 3.35 14.89; O121 9.07 2.61 16.06; Si127 7.99 3.55 18.85; H128 7.85 3.49 20.34; H129 9.43 3.62 18.57; H130 7.38 2.33 18.28; C131 5.25 5.04 19.89; C132 5.71 5.02 18.43; C133 5.04 3.82 17.75; N134 7.19 5.00 18.24; C135 7.91 6.21 18.77; C136 9.19 6.48 17.97; C137 7.09 7.49 18.77; H138 5.73 5.82 20.48; H139 4.17 5.21 19.93; H140 5.45 4.09 20.38; H141 5.35 5.92 17.94; H142 4.97 2.95 18.40; H143 5.64 3.49 16.90; H144 4.03 4.09 17.44; H145 8.21 6.02 19.82; H146 8.91 7.04 17.07; H147 9.73 5.57 17.69; H148 9.86 7.12 18.54; H149 6.24 7.48 19.45; H150 7.74 8.32 19.07; H151 6.72 7.72 17.77", "the saddle": "O88 7.16 5.22 12.83; Ti100 7.28 5.08 15.27; Ti103 10.36 3.47 14.89; Ti108 7.86 1.65 14.90; O111 5.31 5.32 15.05; O112 7.63 7.02 15.05; O115 9.13 5.09 14.88; O120 6.69 3.32 14.85; O121 8.93 2.78 16.08; Si127 8.71 3.10 17.86; H128 8.60 3.71 19.23; H129 10.19 2.90 17.99; H130 7.86 1.90 18.07; C131 6.12 4.41 19.57; C132 6.11 4.59 18.04; C133 5.28 3.42 17.48; N134 7.48 4.79 17.38; C135 8.15 5.94 18.15; C136 9.49 6.39 17.58; C137 7.29 7.17 18.41; H138 6.73 5.14 20.10; H139 5.09 4.53 19.90; H140 6.46 3.41 19.85; H141 5.57 5.51 17.82; H142 4.75 2.91 18.29; H143 5.87 2.65 16.98; H144 4.47 3.81 16.85; H145 8.39 5.49 19.11; H146 9.35 7.22 16.88; H147 10.10 5.59 17.15; H148 10.08 6.82 18.39; H149 6.43 6.97 19.05; H150 7.92 7.90 18.92; H151 6.93 7.63 17.50", "the path's end": "O88 7.16 5.22 12.81; Ti100 7.14 5.24 15.39; Ti103 10.33 3.57 14.84; Ti108 7.78 1.69 14.85; O111 5.23 5.34 14.95; O112 7.63 7.10 14.98; O115 9.07 5.08 14.96; O120 6.70 3.35 14.97; O121 9.11 2.55 16.15; Si127 9.60 1.89 17.57; H128 10.25 2.92 18.42; H129 10.59 0.79 17.32; H130 8.44 1.29 18.28; C131 6.58 4.03 19.43; C132 6.03 4.70 18.16; C133 5.10 3.69 17.49; N134 7.11 5.27 17.29; C135 8.02 6.10 18.15; C136 9.29 6.64 17.50; C137 7.27 7.27 18.80; H138 7.02 4.73 20.13; H139 5.76 3.53 19.95; H140 7.32 3.27 19.17; H141 5.39 5.54 18.46; H142 4.41 3.30 18.25; H143 5.64 2.83 17.08; H144 4.44 4.19 16.78; H145 8.38 5.43 18.93; H146 9.08 7.51 16.88; H147 9.87 5.86 17.00; H148 9.93 7.02 18.30; H149 6.49 6.94 19.48; H150 7.98 7.86 19.38; H151 6.83 7.91 18.04"}, "run_times": ["search for the step's paths with the learned potential PET-MAD and D3(BJ) (151 atoms): 6,281 s on 16 vCPUs (Intel Xeon).", "first guesses at the step's saddles with the learned potential PET-MAD and D3(BJ) (151 atoms): 722 s on 16 vCPUs (AMD EPYC).", "searches for saddles and their ends with a learned potential, and not DFT, 3 runs (151 atoms): 23 to 328 s each on one shared H100.", "relaxations with a learned potential, and not DFT, 2 runs (151 atoms): 45 to 60 s each on one shared H100.", "checks of the proposed structures with the learned potential PET-MAD and D3(BJ), 2 runs (151 atoms): 27 to 223 s each on 8 vCPUs (AMD EPYC).", "r²SCAN+rVV10 relaxation in our DFT code, with the learned potential PET-MAD choosing the steps, 9 runs (126 to 151 atoms): 68 to 280 s each on 16 vCPUs (AMD EPYC, Intel Xeon).", "r²SCAN+rVV10 single point in our DFT code, with a search for lower electronic states, 12 runs (126 to 151 atoms): 225 to 1,833 s each on 16 vCPUs (AMD EPYC, Intel Xeon).", "r²SCAN+rVV10 relaxation of a molecule in our DFT code, with the learned potential PET-MAD choosing the steps (25 atoms): 45 s on 8 vCPUs (AMD EPYC).", "r²SCAN+rVV10 single point of a molecule in our DFT code, with a search for lower electronic states, 2 runs (25 atoms): 42 to 52 s each on 8 vCPUs (AMD EPYC).", "r²SCAN+rVV10 search for saddles and their ends in our DFT code, with the learned potential PET-MAD choosing the steps (151 atoms): 1,788 s on 16 vCPUs (AMD EPYC).", "search for the lowest product with the learned potential PET-MAD and D3(BJ) (151 atoms): 716 s on 16 vCPUs (AMD EPYC).", "rev-vdW-DF2 single point in our DFT code, with a search for lower electronic states, 2 runs (126 to 151 atoms): 88 to 491 s each on 16 vCPUs (AMD EPYC, Intel Xeon).", "RPBE single point in our DFT code, with a search for lower electronic states, 2 runs (126 to 151 atoms): 87 to 263 s each on 16 vCPUs (AMD EPYC, Intel Xeon).", "HSE06-D3(BJ) single point in our DFT code, with a search for lower electronic states (151 atoms): 37 s on one H100.", "ωB97M-V single point in our DFT code, with a search for lower electronic states (151 atoms): 110 s on one H100.", "r²SCAN+rVV10 single point in our DFT code, with a search for lower electronic states, 2 runs (126 to 151 atoms): 299 to 552 s each on 32 vCPUs (AMD EPYC).", "rev-vdW-DF2 single point of a molecule in our DFT code, with a search for lower electronic states (25 atoms): 30 s on 8 vCPUs (AMD EPYC).", "RPBE single point of a molecule in our DFT code, with a search for lower electronic states (25 atoms): 18 s on 8 vCPUs (AMD EPYC).", "HSE06-D3(BJ) single point of a molecule in our DFT code, with a search for lower electronic states (25 atoms): 13 s on one H200.", "HSE06-D3(BJ) single point in our DFT code, with a search for lower electronic states (126 atoms): 30 s on one H200.", "rev-vdW-DF2 single points on 3 structures in our DFT code, with a search for lower electronic states (151 atoms): 548 s on 16 vCPUs (AMD EPYC).", "RPBE single points on 3 structures in our DFT code, with a search for lower electronic states (151 atoms): 471 s on 16 vCPUs (Intel Xeon).", "HSE06-D3(BJ) single points on 3 structures in our DFT code, with a search for lower electronic states (151 atoms): 122 s on one H100.", "r²SCAN+rVV10 single points on 3 structures in our DFT code, with a search for lower electronic states (151 atoms): 1,205 s on 32 vCPUs (AMD EPYC).", "r²SCAN+rVV10 force constants by finite differences in our DFT code, 4 runs (126 to 151 atoms): 772 to 3,763 s each on 16 vCPUs (AMD EPYC, Intel Xeon).", "r²SCAN+rVV10 force constants by finite differences in our DFT code (25 atoms): 403 s on 8 vCPUs (AMD EPYC)."]}